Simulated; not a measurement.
{"formula": "Sc6GeSb2Te3", "space_group": "C2/m", "property": "electric field gradients and quadrupole couplings", "method": {"name": "r²SCAN", "program": "dft", "known_error": "In our tests on 74 crystals, 83 quadrupole couplings of various elements lay typically 10% from the measured ones, and within 25% four times in five, though small ones can be far off."}, "notes": ["The gradients are for atoms at rest. Vzz is the tensor's principal value of largest size. A coupling is the size of eQVzz/h, for the isotope's tabulated quadrupole moment Q (Stone, IAEA, INDC(NDS)-0833, 2021). A site's number counts its element's sites in the structure's order.", "Spin–orbit coupling is left out, which can move the gradients at and beside Sb and Te. In our tests it moved some heavy elements' by next to nothing, and Bi's in Bi₂Se₃ by over half."], "caution": "Some of these results are doubtful; see the notes after them.", "structure": {"cell": {"a": 18.029, "b": 4.106, "c": 8.291, "beta": 103.6}, "sites": [["Sc", "4i", 0.1533, 0, 0.0818], ["Sc", "4i", 0.1673, 0, 0.5756], ["Sc", "4i", 0.4991, 0, 0.7786], ["Ge", "2a", 0, 0, 0], ["Sb", "4i", 0.3333, 0, 0.6678], ["Te", "2c", 0, 0, 0.5], ["Te", "4i", 0.3305, 0, 0.1657]], "relaxed_in": "r²SCAN", "starting_structure": "a calculated one from the Alexandria database"}, "values": {"sites": {"Sc1": {"Vzz_1e21_V_per_m2": -0.51, "asymmetry": 0.5, "isotope": "45Sc", "quadrupole_coupling_size_MHz": 2.73, "highest_NQR_line_MHz": 0.569}, "Sc2": {"Vzz_1e21_V_per_m2": 0.13, "asymmetry": 0.1, "isotope": "45Sc", "quadrupole_coupling_size_MHz": 0.695, "highest_NQR_line_MHz": 0.149}, "Sc3": {"Vzz_1e21_V_per_m2": 0.38, "asymmetry": 1.0, "isotope": "45Sc", "quadrupole_coupling_size_MHz": 2.03, "highest_NQR_line_MHz": 0.389}, "Ge": {"Vzz_1e21_V_per_m2": -1.32, "asymmetry": 0.63, "isotope": "73Ge", "quadrupole_coupling_size_MHz": 6.25, "highest_NQR_line_MHz": 1.01}, "Sb": {"Vzz_1e21_V_per_m2": 0.77, "asymmetry": 0.41, "Vzz_axis": "along a (towards a neighbouring Sc)", "isotope": "121Sb", "quadrupole_coupling_size_MHz": 10.0, "highest_NQR_line_MHz": 2.92}, "Te1": {"Vzz_1e21_V_per_m2": 2.9, "asymmetry": 0.42}, "Te2": {"Vzz_1e21_V_per_m2": 1.63, "asymmetry": 0.27}}}, "ground_state": {"method": "r²SCAN", "program": "dft", "energy_above_hull_meV_per_atom": 17, "magnetic_order": "none"}, "notes_on_the_results": {"notes": ["At Sb, a coarser mesh of k-points changes the gradient by 7%.", "By Löwdin's projections, Sb's p orbital along the axis of Vzz holds 1.38 electrons, and the two across it 1.37 each on average. These counts move charge from anions to cations, so they compare only between sites with like neighbours, and to about 0.03 electron. In our tests an imbalance of under 0.2 electron followed the gradient poorly.", "At Sc1, Sc2, Sc3, Ge, Te1 and Te2, a coarser mesh of k-points may change the gradient by up to a quarter, or by 0.04 × 10²¹ V/m² where it is small.", "Where the asymmetry is near 1, Vzz's sign and axis say little."]}, "run_times": {"this_property": ["r²SCAN single point with electric field gradients, 2 runs (12 atoms): 15 s (288 k-points) and 31 s (756 k-points) on 16 vCPUs (AMD EPYC).", "r²SCAN single point (12 atoms, 288 k-points): 19 s on 16 vCPUs (AMD EPYC).", "Together these used 17 vCPU-minutes."]}}